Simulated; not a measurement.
{"fragment": "N", "formula": "N", "covered_by": "hfac*, 2 in the cell, or 1.3 a nm²", "abbreviations": {"hfac": "hexafluoroacetylacetonate, C5HO2F6"}, "face": "Rh(111)", "about": "Part of a network of reactions for the thermal atomic layer deposition of Rh on itself. The slab was cut from the crystal at rev-vdW-DF2's lattice (a = 3.811 Å), and is 6.6 Å thick, with its lowest 50% of atoms held. In rev-vdW-DF2's tests of this slab with Cl, CO and an adatom, a finer k-mesh than the energies' moved an energy of adsorption by up to 0.01 eV (0.6%), a wider cell (where the site was the same) by 0.04 eV (2.1%), and more held layers by 0.06 eV (3.0%), where the percentages are of those energies' mean size. The clean slab has no moment in rev-vdW-DF2, but r²SCAN+rVV10 has a magnetic state that is 3 meV an atom lower, which isn't used.", "method": "Plane-wave PAW DFT in our DFT code. rev-vdW-DF2 made the structures and vibrations, from starts that learned potentials proposed, and r²SCAN+rVV10, optB88-vdW and RPBE are single points on those structures. optB88-vdW is close kin to rev-vdW-DF2, so their agreement shows little. RPBE has no dispersion, so it binds large fragments too weakly, to the slab and to each other. A star marks what is adsorbed. Energies are electronic, with no zero-point energy unless they say so. PET-MAD ran with D3 dispersion. The slab is Rh100, with its lowest 50 atoms held, in a cell of 1.57 nm² by 25 Å, with a dipole correction. Its k-mesh is 2×2 shifted for structures and 3×3 for energies, which are extrapolated from a Gaussian smearing of 0.2 eV. Each energy had a search for lower electronic states. rev-vdW-DF2's also tested for a magnet, and the other methods have spin only where it found one. In a bond or a structure the slab's atoms are marked (s) and the layer's (l), and z is from the slab's highest atom under the layer alone. Atoms count as bonded within 1.22 times the sum of their covalent radii plus 0.1 Å, and hollows of different stacking aren't told apart. Wavenumbers are with the slab held still, so by the reduced mass the stretch of a bond to one of its atoms is too low, by up to about half where that atom is much the lighter. The layer is held still too, so the stretch of a heavy atom's bond to one of its light atoms can be several times too low. The layer's copies are spectators, and whatever the equation names is added to them. Every structure has that same count, which stay whole on the slab but are arranged anew, and its energy is taken against the layer alone, as its own search arranged it, which needn't be the lowest way. What is added can squeeze the spectators into the rest of a small cell, which can cost more than on a wide face at this coverage. Only a metal atom that is added, bare or in a complex, may bond to spectators, and not if one of its ligands is their like. Any other bond to one counts as another species, and so as another step. Whether such a layer would form, or last at a process's temperature, isn't tested here.", "the_layer_alone_in_rev-vdW-DF2": {"copies_by_their_bonds": {"C to 1 Rh (×3); O to 1 Rh; O to 2 Rh": 2}}, "known_errors": ["Against 9 binding energies of H, O and small molecules on Ru, Rh and Ir, derived from measurements, the mean absolute error was 0.33 eV (29% of the mean size) in rev-vdW-DF2, 0.49 (43%) in r²SCAN+rVV10, 0.33 (29%) in optB88-vdW and 0.29 (25%) in RPBE. In rev-vdW-DF2, all of them were too strong. RPBE's error is mostly that of NH₃ and two alkanes, which it binds too weakly or not at all. In rev-vdW-DF2, 7 differences between them of over 0.2 eV (0.61 on average) were 25% off, and 100% had the right sign. So rev-vdW-DF2 missed our pass mark (0.2 eV and 25%, with differences under 50% off and 85% right in sign). Trends between faces are barely tested. No measured case had a halogen, a precursor or a large ligand, or was on Mo or a compound.", "That check is of clean faces. Among spectators only two values were checked, water's binding among O on Ru and CO's barrier to burning among O on Rh (with 0.44 of a layer, against the measured 0.5), and the mean absolute error was 0.18 eV (20% of the mean size) in rev-vdW-DF2, 0.33 (37%) in r²SCAN+rVV10, 0.18 (21%) in optB88-vdW and 0.27 (30%) in RPBE. These are too few for a pass.", "A lower arrangement may exist. A fragment that is no step's reactant has seldom had such a start.", "Of 161 random states and tops on covered faces, a search twice as long from another seed found one lower by over 0.1 eV for 29 (18%), by 1.12 eV at most, and only a higher one for 25. It found one for 1 of the 2 that had none.", "In 14 random cases with no spin in the narrower cells, VASP's r²SCAN+rVV10 gave the saddles' heights over their two ends within 0.008 eV of this program's on average (1.0% of their mean size), and 0.04 eV at worst."], "search": "The learned potential PET-MAD relaxed 73 starts, and then 32 changes to the lowest. Some were set aside, as a spectator broke up (6 starts). Another learned potential relaxed the lowest again. DFT relaxed 4 of the proposed structures.", "reaction": "NH3(g) → N* + 1.5 H2(g)", "its_energy_eV": {"covered": {"rev-vdW-DF2": 0.39, "r²SCAN+rVV10": 0.41, "optB88-vdW": 0.39, "RPBE": 0.82, "range": "0.43 eV, 86% of their mean size (0.02 eV without RPBE)", "signs": "agree"}, "clean": {"rev-vdW-DF2": 0.35, "r²SCAN+rVV10": 0.34, "optB88-vdW": 0.36, "RPBE": 0.77}}, "rise_from_the_clean_face_eV": {"rev-vdW-DF2": 0.04, "r²SCAN+rVV10": 0.06, "optB88-vdW": 0.03, "RPBE": 0.06, "range": "0.03 eV, of values near zero (0.03 eV without RPBE)", "signs": "too near zero to tell"}, "in_rev-vdW-DF2": {"bonded": "N to 3 Rh", "bonded_on_the_clean_face": "N to 3 Rh", "bonds_to_the_slab_Å": {"N1–Rh(s)": [1.89, 1.89, 1.9]}, "bader_charge_e": -0.67, "work_function_eV": {"the_layer_alone": 5.93, "with_it": 5.95}, "wavenumbers_cm-1": "463 472 525", "to_the_nearest_spectators_Å": ["N1–F(l) 3.60", "N1–F(l) 3.91"], "structure_Å": "N1 0.00 0.00 0.83; Rh(s) 1.40 -0.80 -0.16; Rh(s) 0.01 1.62 -0.17; Rh(s) -1.40 -0.81 -0.16; F(l) -0.73 2.79 2.98; F(l) -1.04 -3.14 2.92"}, "notes": ["Some of the clean face's values are from a cell of another width."], "run_times": ["a search for a fragment's layers with the learned potential PET-MAD (184 atoms): 4,902 s on 16 vCPUs (AMD EPYC).", "anneals by molecular dynamics, and relaxations with a learned potential, and not DFT (128 atoms): 99 s on one shared H100.", "relaxations with a learned potential, and not DFT, 2 runs (128 to 129 atoms): 2 s each on one shared H100.", "rev-vdW-DF2 relaxation of a slab in our DFT code, 9 runs (128 to 129 atoms): 183 to 428 s each on 16 vCPUs (AMD EPYC, Intel Xeon).", "rev-vdW-DF2 single point on a slab in our DFT code, with a search for lower electronic states, 4 runs (128 to 129 atoms): 104 to 2,424 s each on 16 vCPUs (AMD EPYC, Intel Xeon).", "a search for a fragment's poses with the learned potential PET-MAD (101 atoms): 103 s on 16 vCPUs (Intel Xeon).", "a search for a fragment's poses among spectators with the learned potential PET-MAD (129 atoms): 507 s on 16 vCPUs (AMD EPYC).", "r²SCAN+rVV10 single point on a slab in our DFT code, with a search for lower electronic states, 2 runs (128 to 129 atoms): 462 to 762 s each on 16 vCPUs (AMD EPYC, Intel Xeon).", "optB88-vdW single point on a slab in our DFT code, with a search for lower electronic states, 2 runs (128 to 129 atoms): 134 to 548 s each on 16 vCPUs (AMD EPYC, Intel Xeon).", "RPBE single point on a slab in our DFT code, with a search for lower electronic states, 2 runs (128 to 129 atoms): 91 to 208 s each on 16 vCPUs (AMD EPYC, Intel Xeon).", "rev-vdW-DF2 force constants of an adsorbate by finite differences in our DFT code (129 atoms): 217 s on 16 vCPUs (AMD EPYC)."]}